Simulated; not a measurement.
{"formula": "SiB3", "space_group": "Imma", "property": "core-level shift in X-ray photoemission", "of": {"line": "Si 2p", "reference": "silicon, in space group 227"}, "method": {"name": "r²SCAN without spin–orbit coupling, with a core electron taken out of one atom in a supercell of 96 atoms, and the valence electrons relaxed (ΔSCF). Our own script subtracts the reference crystal's result", "program": "VASP 6.6.1, with our DFT code and pydefect 0.10.1 for a charged supercell's images", "known_error": "In our tests on 31 lines of mostly covalent crystals with a gap and no oxygen or halogen, it missed the measured shifts by 0.3 eV on average, usually too high, and by about 0.9 in diamond, AlN and ZnS, while in ionic oxides most shifts were about 1 eV too high."}, "notes": ["The hole leaves the supercell charged. The screening part includes a correction of +0.19 eV for its periodic images, with the electrons' permittivity of 8.5 to 11.9 that our DFT code gives in r²SCAN.", "Counted from the valence band's top, as the known error's measurements of such crystals are too, a shift tells as much of that top as of the atom's charge. Counted from the Fermi level, as most spectra are, the line would lie higher by up to that top's real distance from the conduction band. The top is r²SCAN's, whose error differs between kinds of state, so a small shift between two crystals with unlike tops may be the functional's.", "The reference is counted from its valence band's top, so the shift is higher than it would be from its Fermi level, by up to its gap. The reference's hole is corrected for its periodic images, and that is subtracted with it.", "The sites of Si are numbered as the structure lists them, and a value without a site is the mean over its atoms.", "A positive shift is a higher binding energy than the reference's. The initial-state part is from the level's depth in the ground state, and the screening part is positive where the hole is screened less well than in the reference. Satellites, vibrations and surfaces are left out.", "The level's depth is from the crystal's own cell, and the screening part from two runs of the supercell with the same settings, with the hole and without. There the hole's atom is a species of its own, and the others may have softer PAW files.", "The reference was calculated at its measured structure.", "The remaining notes are on the crystal's structure and ground state.", "The gap in r²SCAN is typically 20 to 30% too narrow, by our tests."], "values": {"binding_energy_from_the_valence_band_top_eV": 98.3, "binding_energy_shift_eV": -0.49, "initial_state_part_eV": -0.68, "screening_part_eV": 0.19, "binding_energy_from_the_valence_band_top_by_site_eV": {"Si1": 98.57, "Si2": 98.02}, "binding_energy_shift_by_site_eV": {"Si1": -0.22, "Si2": -0.77}, "initial_state_part_by_site_eV": {"Si1": -0.4, "Si2": -0.96}, "screening_part_by_site_eV": {"Si1": 0.18, "Si2": 0.2}, "counted_from": "the valence band's top", "reference_counted_from": "the valence band's top"}, "structure": {"cell": {"a": 8.363, "b": 12.555, "c": 6.205}, "sites": [["Si", "8h", 0, 0.1545, 0.0025], ["Si", "8i", 0.2315, 0.25, 0.5637], ["B", "8h", 0, 0.0691, 0.7286], ["B", "8h", 0, 0.0744, 0.2764], ["B", "16j", 0.1107, 0.1126, 0.5027], ["B", "16j", 0.1749, 0.0016, 0.3447]], "relaxed_in": "r²SCAN", "starting_structure": "a calculated one from the Materials Project"}, "ground_state": {"method": "r²SCAN", "program": "our DFT code", "energy_above_hull_meV_per_atom": 0, "magnetic_order": "none"}, "run_times": {"this_property": ["Our DFT code, r²SCAN DFPT permittivity and Born charges with their ground state (32 atoms, 72 k-points, further k-points of its own for the field's response): 21 s on 16 vCPUs (AMD EPYC).", "Our DFT code, r²SCAN DFPT permittivity and Born charges with their ground state (2 atoms, 9×9×9 k-mesh, 9×9×9 k-mesh for the density and further k-points of its own for the field's response): 3 s on 4 vCPUs (AMD EPYC).", "pydefect, image-charge correction, 2 runs: 1 to 2 s each on 4 vCPUs (AMD EPYC).", "Its runs, timed or not, include those on its reference."]}}